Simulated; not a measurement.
{"formula": "Co3Si", "space_group": "P6_3/mmc", "property": "phonon-limited electrical resistivity", "method": {"name": "An attempt at harmonic phonons and their coupling to each spin's electrons by linear response in PBEsol, without spin–orbit coupling", "program": "dft", "known_error": "It leaves out magnons and disorder of the spins, and in our tests it gave 0.24 to 0.79 times the measured resistivities of seven magnets that are ordered at 300 K, and Fe's current a polarisation of 21%, against 77% measured in a film (arXiv:2412.20531)."}, "notes": ["It's in PBEsol since the DFT code's linear response in r²SCAN doesn't take magnets.", "The remaining notes are on the crystal's structure and ground state.", "A real form can lie above another if it is made at high pressure or temperature. DFT can also misrank two forms, as r²SCAN puts rutile above anatase, and hcp Co above bcc.", "r²SCAN puts the magnetic metals Cr, Fe and Co too low in energy beside many of their compounds, so one that has been made can seem unstable, most of all where that element is among its competing phases.", "r²SCAN can give a metal moments that are too large, or that the real one lacks, and can choose the wrong order."], "structure": {"cell": {"a": 4.908, "c": 4.06}, "sites": [["Co", "6h", 0.8311, 0.6622, 0.25], ["Si", "2c", "1/3", "2/3", 0.25]], "relaxed_in": "r²SCAN", "starting_structure": "a calculated one from the Materials Project"}, "values": {"resistivity_300K_microohm_cm": null}, "ground_state": {"method": "r²SCAN", "program": "dft", "energy_above_hull_meV_per_atom": 96, "magnetic_order": "ferromagnetic"}, "notes_on_the_results": {"notes": ["No value is given. PBEsol loses its moments, so the response would be of another state than the ground state's. Either state may be the real one.", "The remaining notes are on the crystal's structure and ground state.", "The crystal lies 96 meV per atom above another structure of this formula, one built by analogy with a form of Fe₃Si, in space group Fm-3m."]}, "run_times": {"this_property": ["PBEsol single point, 3 runs (8 atoms): from 7 s (1,300 k-points) to 20 s (1,300 k-points, spin-polarised) on 4 vCPUs (AMD EPYC), summing to 38 s.", "PBEsol relaxation (8 atoms, 576 k-points, spin-polarised, 7 steps): 32 s on 4 vCPUs (AMD EPYC).", "Together these used 4.7 vCPU-minutes."]}}